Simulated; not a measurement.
{"formula": "Ba5(BO3)3(CN)", "space_group": "C222_1", "property": "phonon spectrum", "method": {"name": "harmonic phonons by finite displacements in r²SCAN", "program": "The DFT code for the forces and phonopy 4.13 for the interpolation, with our own scripts for the force constants and sums", "known_error": "In our tests of r²SCAN on insulators without moments, the highest optical frequency at Γ, without any longitudinal shift, was typically 1.3% from the measured one (91 crystals) and the entropy at 298 K 1.2% (62), with nine in ten within about 6 and 4%, but one soft polar mode was 30% too low."}, "notes": ["The force constants are from frozen waves at 6 distinct wavevectors, on a superlattice that is at least 16 Å across.", "The LO–TO splitting is from Born charges and ε∞ found by perturbation theory with r²SCAN.", "The sums over the modes are given whether or not the crystal survives to each temperature, and leave out anharmonicity and thermal expansion.", "An instability between the calculated wavevectors could be missed, as could a weak one to a uniform strain.", "The Debye temperature is that of a Debye spectrum with the same mean frequency, and can lie far from the usual one, which rests on the sound waves.", "The dispersion's lines are in the reciprocal axes of the conventional cell, and run from Γ up to the wave that doubles the primitive cell. A point with * is interpolated, which is least sure for the lowest branches, and can make a real mode imaginary. At ζ = 0 the longitudinal modes have their shift for that direction. Only the lowest and the highest modes are listed, and … stands for the rest.", "Wavevectors q are in the reciprocal axes of the conventional cell. After ≡ comes the shortest equivalent one.", "The remaining notes are on the crystal's structure and ground state.", "The gap in r²SCAN is typically 20 to 30% too narrow, by our tests."], "values": {"has_imaginary_modes": false, "highest_frequency_cm-1": 2120, "optical_frequencies_at_gamma_cm-1": [53, 56, 56, 63, 65, 67, 69, 72, 73, 75, 76, 78, 82, 85, 90, 95, 102, 102, 108, 108, 114, 114, 114, 115, 118, 119, 122, 127, 128, 129, 132, 136, 137, 137, 139, 150, 151, 155, 162, 162, 166, 172, 176, 178, 182, 186, 186, 187, 191, 192, 196, 199, 202, 208, 209, 210, 212, 218, 219, 224, 224, 233, 240, 243, 250, 253, 263, 265, 281, 289, 296, 320, 326, 563, 567, 572, 573, 574, 578, 582, 584, 584, 586, 588, 594, 747, 748, 753, 756, 773, 774, 896, 899, 904, 905, 907, 907, 1184, 1187, 1191, 1203, 1218, 1221, 1222, 1236, 1240, 1252, 1257, 1273, 2120, 2120], "frequencies_at_zone_boundary_cm-1": {"q = (1, 0, 0) ≡ (0, 1, 0)": [29, 38, 43, 49, 49, 51, 60, 64, 67, 69, 72, 76, 78, 79, 84, 86, 89, 90, 94, 98, 99, 100, 105, 108, 110, 112, 114, 117, 119, 122, 127, 127, 131, 132, 134, 135, 139, 146, 147, 151, 156, 161, 162, 164, 172, 176, 182, 185, 188, 188, 189, 192, 194, 194, 194, 197, 199, 212, 215, 224, 226, 228, 231, 240, 240, 246, 250, 259, 266, 266, 276, 282, 288, 296, 320, 324, 563, 568, 569, 574, 575, 583, 583, 584, 585, 587, 587, 591, 748, 748, 753, 757, 773, 780, 896, 901, 903, 906, 907, 907, 1188, 1188, 1189, 1191, 1221, 1227, 1227, 1239, 1241, 1250, 1255, 1322, 2120, 2120], "q = (1/2, 1/2, 0)": [36, 38, 39, 50, 58, 60, 63, 63, 70, 72, 72, 73, 78, 80, 81, 84, 85, 91, 91, 96, 98, 100, 102, 107, 110, 112, 115, 117, 118, 123, 123, 129, 131, 135, 137, 141, 142, 146, 150, 153, 155, 159, 160, 164, 172, 176, 179, 182, 184, 187, 189, 191, 197, 199, 199, 200, 207, 212, 214, 218, 224, 224, 226, 227, 245, 249, 251, 256, 261, 273, 274, 275, 295, 306, 322, 325, 563, 568, 569, 573, 576, 577, 582, 584, 586, 588, 590, 592, 748, 748, 755, 755, 773, 777, 896, 900, 905, 905, 906, 906, 1187, 1190, 1196, 1215, 1219, 1226, 1228, 1232, 1240, 1241, 1284, 1293, 2120, 2120], "q = (0, 0, 1/2)": [41, 41, 46, 46, 58, 58, 69, 69, 73, 73, 76, 76, 80, 80, 85, 85, 87, 87, 91, 91, 101, 101, 108, 108, 110, 110, 118, 118, 122, 122, 124, 124, 131, 131, 138, 138, 146, 146, 153, 153, 159, 159, 168, 168, 178, 178, 180, 180, 183, 183, 187, 187, 197, 197, 201, 201, 213, 213, 218, 218, 221, 221, 223, 223, 235, 235, 255, 255, 271, 271, 280, 280, 303, 303, 324, 324, 567, 567, 573, 573, 574, 574, 584, 584, 586, 586, 590, 590, 751, 751, 756, 756, 774, 774, 897, 897, 905, 905, 907, 907, 1185, 1185, 1202, 1202, 1215, 1215, 1245, 1245, 1249, 1249, 1265, 1265, 2120, 2120], "q = (1, 0, 1/2) ≡ (0, 1, 1/2)": [43, 43, 53, 53, 57, 57, 62, 62, 66, 66, 75, 75, 77, 77, 84, 84, 96, 96, 100, 100, 102, 102, 104, 104, 110, 110, 115, 115, 117, 117, 123, 123, 134, 134, 138, 138, 146, 146, 152, 152, 159, 159, 166, 166, 173, 173, 181, 181, 182, 182, 192, 192, 195, 195, 196, 196, 211, 211, 215, 215, 225, 225, 231, 231, 243, 243, 258, 258, 267, 267, 282, 282, 297, 297, 318, 318, 565, 565, 572, 572, 580, 580, 584, 584, 587, 587, 588, 588, 751, 751, 753, 753, 776, 776, 897, 897, 905, 905, 906, 906, 1189, 1189, 1197, 1197, 1212, 1212, 1235, 1235, 1251, 1251, 1281, 1281, 2120, 2120], "q = (1/2, 1/2, 1/2)": [48, 48, 52, 52, 57, 57, 62, 62, 72, 72, 76, 76, 80, 80, 83, 83, 91, 91, 96, 96, 101, 101, 110, 110, 111, 111, 116, 116, 119, 119, 125, 125, 128, 128, 138, 138, 142, 142, 152, 152, 160, 160, 163, 163, 176, 176, 178, 178, 186, 186, 192, 192, 195, 195, 199, 199, 211, 211, 216, 216, 224, 224, 227, 227, 240, 240, 260, 260, 266, 266, 283, 283, 302, 302, 318, 318, 566, 566, 573, 573, 575, 575, 582, 582, 587, 587, 592, 592, 751, 751, 754, 754, 775, 775, 897, 897, 905, 905, 906, 906, 1192, 1192, 1204, 1204, 1205, 1205, 1238, 1238, 1258, 1258, 1269, 1269, 2120, 2120]}, "dispersion_cm-1": {"(ζ, 0, 0)": {"ζ = 0": [0, 0, 0, 53, 56, 56, 63, 65, 67, 69, 72, 73, 75, 76, 78, 84, 85, "…", 1257, 1273, 1280, 2120, 2120], "ζ = 1/2*": [26, 31, 47, 53, 55, 59, 61, 61, 68, 70, 73, 75, 78, 80, 82, 85, "…", 1264, 1264, 1295, 2120, 2120], "ζ = 1": [29, 38, 43, 49, 49, 51, 60, 64, 67, 69, 72, 76, 78, 79, 84, "…", 1250, 1255, 1322, 2120, 2120]}, "(0, ζ, 0)": {"ζ = 0": [0, 0, 0, 53, 56, 56, 63, 65, 67, 69, 73, 75, 76, 78, 79, 82, 85, "…", 1252, 1257, 1323, 2120, 2120], "ζ = 1/2*": [20, 22, 47, 50, 54, 56, 58, 63, 68, 69, 71, 71, 75, 79, 81, "…", 1247, 1256, 1323, 2120, 2120], "ζ = 1": [29, 38, 43, 49, 49, 51, 60, 64, 67, 69, 72, 76, 78, 79, 84, "…", 1250, 1255, 1322, 2120, 2120]}, "(0, 0, ζ)": {"ζ = 0": [0, 0, 0, 53, 56, 59, 63, 66, 67, 69, 72, 73, 76, 78, 78, 82, 85, "…", 1257, 1264, 1273, 2120, 2120], "ζ = 1/4*": [21, 23, 45, 52, 57, 62, 63, 64, 71, 72, 72, 73, 78, 78, 80, "…", 1254, 1265, 1270, 2120, 2120], "ζ = 1/2": [41, 41, 46, 46, 58, 58, 69, 69, 73, 73, 76, 76, 80, 80, 85, 85, 87, 87, 91, 91, 101, 101, 108, 108, 110, 110, 119, 119, 122, 122, "…", 1215, 1215, 1245, 1245, 1249, 1249, 1265, 1265, 2120, 2120]}}, "density_of_states": {"bin_width_cm-1": 200, "percent_of_modes": [48, 18, 11, 5, 5, 3, 8, 0, 0, 0, 2]}, "mean_frequency_cm-1": 419, "mean_frequency_by_element_cm-1": {"Ba": 101, "B": 880, "C": 544, "O": 425, "N": 444}, "debye_temperature_of_the_mean_frequency_K": 804, "widest_gap_cm-1": 797, "branch_groups": [{"branches": 76, "range_cm-1": [0, 328], "kinetic_energy_percent": {"O": 43, "Ba": 39}}, {"branches": 12, "range_cm-1": [563, 594], "kinetic_energy_percent": {"O": 92}}, {"branches": 4, "range_cm-1": [747, 757], "kinetic_energy_percent": {"B": 79, "O": 21}}, {"branches": 2, "range_cm-1": [773, 783], "kinetic_energy_percent": {"B": 82, "O": 18}}, {"branches": 6, "range_cm-1": [896, 907], "kinetic_energy_percent": {"O": 100}}, {"branches": 12, "range_cm-1": [1184, 1323], "kinetic_energy_percent": {"B": 74, "O": 25}}, {"branches": 2, "range_cm-1": [2120, 2120], "kinetic_energy_percent": {"C": 54, "N": 46}}], "zero_point_energy_meV_per_atom": 77.9, "vibrational_free_energy_meV_per_atom": {"50 K": 77, "100 K": 74, "200 K": 60, "298 K": 38, "600 K": -64, "1000 K": -251}, "vibrational_entropy_J_per_K_mol_atoms": {"50 K": 3.0, "100 K": 8.7, "200 K": 18.1, "298 K": 24.9, "600 K": 39.0, "1000 K": 50.7}, "isochoric_heat_capacity_J_per_K_mol_atoms": {"50 K": 5.6, "100 K": 11.1, "200 K": 15.8, "298 K": 18.2, "600 K": 21.9, "1000 K": 23.6}, "isochoric_specific_heat_at_298_K_J_per_g_K": 0.389, "mean_on_site_force_constant_N_per_m": {"Ba": 106, "B": 592, "C": 597, "O": 267, "N": 588}, "rms_displacement_along_one_axis_at_298_K_Å": {"Ba": 0.101, "B": 0.095, "C": 0.167, "O": 0.118, "N": 0.177}, "rms_displacement_along_one_axis_at_0_K_Å": {"Ba": 0.039, "B": 0.056, "C": 0.087, "O": 0.066, "N": 0.09}, "rms_displacement_by_axis_at_298_K_Å": {"Ba": {"a": 0.096, "b": 0.105, "c": 0.102}, "B": {"a": 0.09, "b": 0.099, "c": 0.097}, "C": {"a": 0.197, "b": 0.168, "c": 0.126}, "O": {"a": 0.107, "b": 0.122, "c": 0.125}, "N": {"a": 0.174, "b": 0.168, "c": 0.188}}}, "structure": {"cell": {"a": 10.475, "b": 14.746, "c": 8.013}, "sites": [["Ba", "4a", 0.2412, 0, 0], ["Ba", "4b", 0, 0.3609, 0.25], ["Ba", "4b", 0, 0.6449, 0.25], ["Ba", "8c", 0.1361, 0.1282, 0.434], ["B", "4a", 0.6268, 0, 0], ["B", "8c", 0.1948, 0.2102, 0.0306], ["C", "4b", 0, 0.8835, 0.25], ["O", "4a", 0.494, 0, 0], ["O", "8c", 0.1209, 0.1484, 0.117], ["O", "8c", 0.1448, 0.2941, 0.9912], ["O", "8c", 0.1799, 0.3119, 0.488], ["O", "8c", 0.1909, 0.4984, 0.1511], ["N", "4b", 0, 0.9629, 0.25]], "relaxed_in": "r²SCAN", "starting_structure": "a calculated one from the Materials Project"}, "ground_state": {"method": "r²SCAN", "program": "dft", "energy_above_hull_meV_per_atom": 20, "magnetic_order": "none"}, "notes_on_the_results": {"notes": ["The optical frequencies at Γ are without the shift of the longitudinal modes, which takes none above the highest.", "The zone's boundary is listed only where a wave doubles the cell. The softest mode there has 75% of its kinetic energy on Ba and 20% on O. O moves furthest."]}, "run_times": {"this_property": ["r²SCAN single point (38 atoms, 32 k-points): 56 s on 4 vCPUs (AMD EPYC).", "r²SCAN single point, 269 runs: from 19 s (38 atoms, 32 k-points) to 61 s (76 atoms, 16 k-points) on 16 vCPUs (AMD EPYC), summing to 2.8 h.", "r²SCAN DFPT permittivity and Born charges with their ground state (38 atoms, 3×3×3 k-mesh, further k-points of its own for the field's response): 32 s on 16 vCPUs (AMD EPYC).", "phonopy, phonon spectrum and thermal properties from given force constants (38 atoms): 16 s on 4 vCPUs (Intel Xeon).", "phonopy, phonon density of states from given force constants (38 atoms): 3 s on 4 vCPUs (Intel Xeon).", "phonopy, phonon dispersion from given force constants (38 atoms): 2 s on 4 vCPUs (Intel Xeon).", "Together these used 45 vCPU-hours."]}}